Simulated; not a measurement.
{"formula": "YGaSi", "space_group": "I4_1md", "property": "optical response and colour of a metal", "method": {"name": "r²SCAN", "program": "dft", "known_error": "In our tests on 21 metals, its reflectance near 633 nm missed the measured one by 4 percentage points in the median, but by 19 to 28 in copper, TiN and AuAl₂, and in an earlier test by 38 in VN."}, "notes": ["The spectrum is that of independent particles, without local fields or spin–orbit coupling. The free electrons' damping isn't calculated, but taken as 0.1 eV. The transitions between bands are smeared by 0.1 eV, and their lifetimes, which would smooth peaks and dips, are left out.", "A reflectance is a flat surface's at normal incidence, and the colour is that of its mirror reflection in daylight. They and ε are means over polarisations. The film is free-standing and has that mean ε, and the sunlight is AM1.5G. The sphere is far smaller than the wavelength, and a value for a range is a mean over photon energy. The dip is the lowest clear local minimum from 390 to 750 nm, and its place is only rough.", "The lowest plasmon is taken as the first energy at which ε₁ rises through zero with an ε₂ under 2, or under 5 if that zero is sharp. The strongest peak of energy loss can lie far higher. Over 8 eV ε₁ often grazes zero, so the plasmon can be many eV wide, and another zero could have counted. Its energy hasn't been tested against measurement."], "structure": {"cell": {"a": 4.096, "c": 14.074}, "sites": [["Y", "4a", 0, 0, 0], ["Ga", "4a", 0, 0, 0.4167], ["Si", "4a", 0, 0, 0.5829]], "relaxed_in": "r²SCAN", "starting_structure": "a calculated one from the Alexandria database"}, "values": {"unscreened_plasma_energy_of_free_electrons_eV": 2.29, "least_unscreened_plasma_energy_over_polarisations_eV": 2.15, "polarisation_of_plasmon_and_onset": "none, as they are those of the mean ε", "lowest_plasmon_eV": 15.22, "interband_onset_eV": null, "reflectance_percent": {"450 nm": 45, "550 nm": 54, "633 nm": 56, "650 nm": 56}, "permittivity_at_633_nm": {"ε1": -0.89, "ε2": 22}, "dip_in_reflectance": {"wavelength_nm": 400, "reflectance_percent": 42}, "interband_ε2": {"0.5 eV": 72, "0.75 eV": 53, "1 eV": 34, "1.25 eV": 30, "1.5 eV": 28, "2 eV": 22, "3 eV": 13, "5 eV": 9.7}, "plasmonic_quality_−ε1/ε2_at_633_nm": 0.04, "colour_CIELAB": {"L*": 78, "a*": 0, "b*": 8, "C*": 8}, "sunlight_absorbed_by_an_opaque_piece_percent": 44, "daylight_through_a_10_nm_film_percent": 25, "width_of_hyperbolic_range_eV": 0.0, "absorption_of_a_small_sphere_in_water_um2_per_um3": {"400 to 700 nm": 16, "700 to 1350 nm": 4.9}, "mean_interband_ε2_from_800_to_2500_nm": 41}, "ground_state": {"method": "r²SCAN", "program": "dft", "energy_above_hull_meV_per_atom": 7, "magnetic_order": "none"}, "notes_on_the_results": {"notes": ["The free electrons' plasma energy is 2.29 eV (2.4 across c and 2.1 along c). The mean ε₁ first rises through zero at 0.18 eV, but with an ε₂ of 183 that is too damped to count as a plasmon. The lowest zero that is sharp, or has little loss, is the plasmon at 15.22 eV.", "Up to 8 eV, the mean ε₂ of the transitions between bands has a local peak of 17 at 3.7 eV. It is already over 1 at 0.3 eV, the lowest energy that is looked at, so no onset is given. A clear window, in which it stays under 1 just above the plasmon, is looked for only where the plasmon lies under 5 eV.", "At 633 nm, depending on the polarisation, it reflects 57% across c and 54% along c, a contrast of 3 points.", "The absorption of a small sphere of it in water has no strong, clear peak between 0.5 and 5 eV, but rises to 55 μm² per μm³ by 5 eV. The sphere's plasmon needs ε₁ near −3.5 and a small ε₂.", "From 2.06 eV to 2.84 eV, ε₁ is negative for one polarisation and positive for another, and that is the widest of several such stretches. But to count as hyperbolic it has to be larger in size than ε₂ in both, and no such range is 0.05 eV wide. Within that stretch it comes nearest at 2.34 eV, where ε is −3.8 + 16i across c and 3.7 + 15i along c.", "The remaining notes are on the crystal's structure and ground state.", "The crystal lies 7 meV per atom above another structure of this formula, one from Alexandria in space group Imma."]}, "run_times": {"this_property": ["r²SCAN single point with independent-particle optics (6 atoms, 512 k-points, 73 bands, k·p interpolation between the k-points): 45 s on 4 vCPUs (AMD EPYC)."]}}